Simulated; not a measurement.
{"property": "core-level binding energies and their shifts (XPS)", "surface": "α-cristobalite SiO₂(101) with 4.9 single silanols per nm²", "species": "What this step leaves on the surface.", "step": "Later ligand exchange, on α-cristobalite SiO₂(101) with 4.9 single silanols per nm²: first ZrCl₄ binds at O–H and loses Cl as HCl; and in this step the grafted group loses Cl as HCl to another O–H", "equation": "O–H* + O–ZrCl₃* → (O)₂ZrCl₂* + HCl", "notation": "A star marks what is bound to the surface. The atoms before a grafted atom count the surface's hydrogens that its ligands have taken, and it may be bonded to more.", "molecules": ["ZrCl₄, zirconium tetrachloride", "HCl, hydrogen chloride"], "structure_from": "r²SCAN+rVV10 in our DFT code relaxed it, after a search with a learned potential. In that functional the step's energy is +0.80 eV, where a negative one is downhill. That doesn't show that the step occurs, and the product may have lower forms.", "series": ["Core levels after a step on several surfaces: first ZrCl₄ binds at X–H and loses Cl as HCl; and in this step the grafted group loses Cl as HCl to another X–H, changing the surface", "Core levels after a step on α-cristobalite SiO₂(101) with 4.9 single silanols per nm²: first MCl₄ binds at O–H and loses Cl as HCl; and in this step the grafted group loses Cl as HCl to another O–H, changing the central atom M", "Core levels after a step on α-cristobalite SiO₂(101) with 4.9 single silanols per nm²: first ZrL₄ binds at O–H and loses L as HL; and in this step the grafted group loses L as HL to another O–H, changing the ligand L", "Core levels after a step on α-cristobalite SiO₂(101) with 4.9 single silanols per nm²: ZrCl₄ loses one Cl after another, the first as it arrives from the gas, changing the number of ligands already lost"], "slab": "The slab was cut from the bulk crystal, with two sheets of tetrahedra. Its lowest layers are held at the bulk's places, and their cut bonds are capped with H. Its top was annealed with the learned potential PET-MAD-S 1.6, and r²SCAN+rVV10 then chose among several forms. Here its cell has 64 O, 32 Si, 14 H, Zr and 2 Cl in all, on 1.63 nm², which makes 0.61 of the added species per nm².", "definition": "A binding energy is the energy that takes one electron out of that atom's core shell, with the other electrons relaxed and the nuclei held, as in the main line of an X-ray photoelectron spectrum (XPS). It counts from the clean face's vacuum level, with the substrate's own lines held where they are on the clean face, as spectra are aligned in practice. A measured spectrum counts from the sample's Fermi level, and so lies several eV lower, so it's the distances between the lines here, the substrate's included, that compare with one. A shift is this line less the other, so that a positive one is a higher binding energy. Its initial-state part is the change in the depth of the shell's Kohn–Sham level without a hole, and its final-state part is the rest, which is negative where the hole is better screened. Satellites, multiplets and vibrations are left out.", "method": "Plane-wave PAW DFT in VASP 6.6.1, in r²SCAN, HSE06 and PBEsol, all on that one structure, with a cutoff of 450 eV, real-space projectors, Gaussian smearing of 0.05 eV, the Γ point, and the Coulomb kernel cut off across the vacuum. The PAW files are O, Si_GW, H, Zr_sv and Cl_GW. Each energy is the difference of two self-consistent total energies, with and without the hole (ΔSCF). The hole is spherical and has no spin, and the rest of the core is frozen. The runs have no spin. The electron leaves the slab. Our own classical correction turns the thin slab, with a hole in every cell, into a thick solid with one hole. It treats the hole as a charge in a layered dielectric (after Komsa and Pasquarello, Phys. Rev. Lett. 110, 095505, 2013), whose permittivity is the slab's own answer to a field in r²SCAN. With a hole the bands' fillings are held, with few or no empty bands, so VASP's warnings of too few bands and of their order are expected. The energy is minimised until a step gains under 3 meV, or for at most 16 steps (twice, if those still gain over 30), in PBEsol from the ground state's orbitals, and then in each other functional from the last one's. That aims at the state which grows out of the ground state, though where the hole pulls an empty level down, electrons can drift into it. Charges are Bader's, from critic2, and count the hole's own. They're only a rough guide to a shift, since a hole makes its atom's basin swell, and the border between two atoms of one element moves easily. So a species' gain of Bader electrons overstates what the hole draws from the slab, most of all where its atom is bonded to the surface. A bond here is a distance within about 0.4 Å of the sum of two covalent radii.", "scale": "The calculation gives only differences, so each functional is made to match one measured line of each element, which no shift depends on: Zr 3d5/2 at 178.8 eV from the Fermi level in zirconium (as given by the X-Ray Data Booklet), with HSE06 made to match r²SCAN on ZrCl4 gas instead; Cl 2p3/2 at 207.39 eV in HCl gas (as given by Beach, 1985); O 1s at 539.9 eV in H2O gas (as given by Ozaki et al., 2016); Si 2p3/2 at 107.1 eV in SiH4 gas (our estimate from the 107.3 eV that Ozaki et al., 2016 give for Si 2p, which we take for the doublet's centre). ", "known_errors": "Our lab check was on OH, water and small molecules on oxides, half of them on TiO₂. r²SCAN missed 14 measured shifts between two lines of one element in one sample by 0.30 eV on average, or 11% of their mean size (HSE06 by 0.31 eV and PBEsol by 0.29 eV), and by 1.1 at most, and had the right sign in 14 of the 14 of 0.2 eV or more. It missed 4 distances between lines of unlike elements by 0.34 eV on average, or 0.16% (HSE06 by 0.26 eV and PBEsol by 0.53 eV), and by 0.5 at most. That met our own marks. It had no case like this one, with such a species on this sort of substrate, so these values' errors may be larger. A transition metal's own line in a compound is less sure: r²SCAN missed 6 measured shifts of Ti, Cr, Fe and Co between gases by 0.45 eV on average, or 18% (HSE06 by 0.30 eV). The scale of Zr is set in a metallic crystal, and carries over to other materials less well. On such scales r²SCAN's binding energies of gases were off from measurements by -0.1 to +0.1 eV for Sn, -1.2 to -0.3 eV for Ti, -1.1 to -0.3 eV for Cr, +0.3 to +0.4 eV for Fe and +0.2 to +0.9 eV for Co (at most 0.3%), and no other element was tested. A distance between such a line and another element's has that error too, and shifts between like compounds should be surer. On the molecules by which we chose the PAW files, r²SCAN's shifts differed on average from those of all-electron PySCF, whose whole core relaxes, by 0.05 eV for Zr (2%; 4 molecules; 0.05 eV in the final-state part alone), 0.09 eV for Cl (3%; 7 molecules; 0.03 eV in the final-state part alone), 0.03 eV for O (2%; 8 molecules; 0.05 eV in the final-state part alone) and 0.18 eV for Si (7%; 6 molecules; 0.11 eV in the final-state part alone). In tests on a few insulators and semiconductors, a line moved by 0.03 eV on average and 0.16 at most with the holes twice as far apart, at the same coverage (21 holes, in PBEsol); by 0.03 eV on average and 0.10 at most with a thicker slab (9 holes, in PBEsol); by 0.01 eV on average and 0.08 at most with a finer k-mesh (15 holes, in PBEsol); by 0.03 eV on average and 0.13 at most with a cutoff of 600 eV and exact projectors (9 holes, in r²SCAN). Between our thin slabs of one compound, the distance of the substrate's own lines from each other varies by up to about 0.4 eV (0.7 in SrTiO₃). No shift of a surface species from a free molecule was checked against measurements, and such a one also has the error of the face's vacuum level. The lines are for this coverage, and include the field of the species in the other cells. In three PBEsol tests outside metals, a quarter of the coverage moved a line by 0.14 to 0.37 eV, or 14 to 27% of the species' change to the vacuum level. A line also depends on its structure: bonds 0.02 Å shorter moved one molecule's Hf 4f by 0.22 eV.", "substrate": {"about": "Its own lines are of a hole on one atom near the clean slab's middle, which is only 4 Å under its outermost atoms, moved by their initial-state shifts to the mean of that element's atoms there.", "binding_energy_eV": {"Si 2p3/2": {"r²SCAN": 108.64, "HSE06": 108.69, "PBEsol": 108.4}, "O 1s": {"r²SCAN": 537.97, "HSE06": 537.95, "PBEsol": 537.94}}, "electronic_permittivity_in_the_slab's_middle_in_r²SCAN": 2.2, "change_of_the_vacuum_level_from_the_clean_face's_in_r²SCAN_eV": 0.15}, "lines": [{"line": "Zr 3d5/2", "atom": "Zr1", "which_is": "Zr in Cl2Zr, bonded to 2 Cl, and to 2 O of the surface", "atoms_like_it_with_itself": 1, "bond_lengths_ang": {"Cl": [2.34, 2.38], "surface O": [1.93, 1.93]}, "height_over_the_clean_face's_outermost_heavy_atom_ang": 0.9, "binding_energy_eV": {"r²SCAN": 188.51, "HSE06": 188.57, "PBEsol": 188.11}, "shifts": [{"from": "free ZrCl4's Zr bonded to 4 Cl", "eV": {"r²SCAN": -0.84, "HSE06": -0.79, "PBEsol": -0.84}, "initial-state_part_in_r²SCAN_eV": -0.4, "final-state_part_in_r²SCAN_eV": -0.44}], "in_r²SCAN": {"bader_charge_without_and_with_the_hole_e": [2.51, 2.51], "species'_gain_of_bader_electrons_with_the_hole": 0.49, "correction_for_the_hole's_images_already_included_eV": 2.16}}, {"line": "Cl 2p3/2", "atom": "Cl2", "which_is": "Cl in Cl2Zr, bonded to Zr", "atoms_like_it_with_itself": 2, "bond_lengths_ang": {"Zr": [2.34]}, "height_over_the_clean_face's_outermost_heavy_atom_ang": 2.6, "binding_energy_eV": {"r²SCAN": 204.98, "HSE06": 205.02, "PBEsol": 204.98}, "shifts": [{"from": "free ZrCl4's Cl bonded to Zr", "eV": {"r²SCAN": -1.02, "HSE06": -1.0, "PBEsol": -1.03}, "initial-state_part_in_r²SCAN_eV": -0.49, "final-state_part_in_r²SCAN_eV": -0.53}], "in_r²SCAN": {"bader_charge_without_and_with_the_hole_e": [-0.6, 0.11], "species'_gain_of_bader_electrons_with_the_hole": 0.21, "range_of_the_like_atoms'_initial-state_shifts_from_this_one_eV": [0.0, 0.3], "correction_for_the_hole's_images_already_included_eV": 2.26}}, {"line": "O 1s", "atom": "O3", "which_is": "surface O bonded to Si, and to Zr of the species", "atoms_like_it_with_itself": 2, "bond_lengths_ang": {"Si": [1.63], "species Zr": [1.93]}, "height_over_the_clean_face's_outermost_heavy_atom_ang": 0.0, "binding_energy_eV": {"r²SCAN": 537.43, "HSE06": 537.43, "PBEsol": 537.46}, "shifts": [{"from": "the substrate's own line", "eV": {"r²SCAN": -0.54, "HSE06": -0.52, "PBEsol": -0.49}, "initial-state_part_in_r²SCAN_eV": 0.13, "final-state_part_in_r²SCAN_eV": -0.67}], "in_r²SCAN": {"bader_charge_without_and_with_the_hole_e": [-1.43, -0.82], "correction_for_the_hole's_images_already_included_eV": 2.08}}], "agreement_of_the_functionals": {"shifts_whose_sign_they_agree_on": 3, "shifts_whose_sign_they_disagree_on": 0, "their_mean_span": "0.05 eV, or 6% of the shifts' mean size"}, "clean_face's_top_atoms'_binding_energies_in_r²SCAN_eV": ["O bonded to H and Si, 0.3 Å deep: 538.52", "O bonded to 2 Si, 1.3 Å deep: 538.13", "O bonded to 2 Si, 1.9 Å deep: 538.04", "O bonded to 2 Si, 2.9 Å deep: 537.98"], "structure": {"about": "In Å, with z along the outward normal. The atoms with lines are numbered, and the rest of the species and the slab's nearest atoms follow.", "cell_ang": [[12.857, 0.0, 0.0], [-2.052, 12.692, 0.0], [0.0, 0.0, 21.0]], "atoms": ["Zr1 0.00 0.00 0.00", "Cl2 1.63 -0.14 1.67", "O3 0.09 1.71 -0.90", "Cl -2.14 -0.17 1.03", "Si 0.24 2.52 -2.30", "O 0.14 -1.45 -1.27", "H -3.36 1.14 -0.47", "O 0.44 1.41 -3.47", "O -1.12 3.34 -2.62", "O 1.48 3.55 -2.23", "O -3.52 1.68 -1.26", "O 2.57 0.17 -2.61", "Si 0.05 -2.22 -2.70", "O 3.81 -1.35 -0.82", "Si 1.46 0.19 -3.78"]}, "run_times": ["the ground state of a slab in VASP, in PBEsol and then r²SCAN and then HSE06, with its answer to a field (113 atoms): 1,208 s on 16 vCPUs (AMD EPYC).", "a core hole of a slab in VASP, in PBEsol and then r²SCAN and then HSE06, 3 runs (113 atoms): 806 to 939 s each on 16 vCPUs (AMD EPYC)."]}